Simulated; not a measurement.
{"film": "amorphous In–Ga–Zn oxide (In:Ga:Zn = 1:2:1)", "defect": "an oxygen vacancy", "series": "Oxygen vacancies in amorphous In–Ga–Zn oxide (In:Ga:Zn = 1:2:1), from site to site", "method": "Plane-wave PAW DFT in our DFT code, at the one k-point (¼, ¼, ¼) and at the film's own fixed lattice. r²SCAN found the structures, with the middle of a smooth cutoff at 330 eV in the searches and then at 540 eV. HSE06, DD-PBE0 and HISS are single points at those structures, at 510 eV. DD-PBE0 has 1/ε∞ = 0.287 of exact exchange, by the film's calculated ε∞, and HISS is a double range-separated hybrid. An even number of electrons was relaxed without spin, and then tested for a lower magnetic state in r²SCAN, but in the hybrids only at saddles with a narrow gap. \"HSE06, relaxed\" is no single point, but has each structure converged again in HSE06. At each charge DFT relaxed starting structures about the site, and for a full shell that stayed there a learned potential proposed more. The lowest form at the site was taken, which needn't be the lowest in the cell. Where hops were searched, it then settled, step by step, into any lower minimum that it reaches with its electrons kept, either over less than 0.2 eV or, if that minimum is no hop away, by a way no higher than its lowest hop. Values are for the settled form unless they say otherwise. A vacancy lies at that O site of the perfect film which is left over when all O are matched to those by the least movement, so it can move while trapped electrons stay on some of the same metals. An ionised one often settles at another site, and its main level then includes that move. Annealing, which wasn't done, would let an ionised one find lower sites and the glass close up further about it, and so raise its levels. A formation energy has the Fermi level at the conduction edge, counts O from ½O₂ and H from ½H₂ at rest, and has Kumagai and Oba's correction for a charge's images. A level (q/q′) is the Fermi level at which those charges tie. Levels are counted from the same method's conduction edge in the perfect cell, with its atoms at rest, so a negative one is in the gap and a positive one in the band. That edge is at Γ, from a 2×2×2 mesh. Electrons that spread over more than a quarter of the atoms are the band's, and give no value. Atoms' shares and charges, lengths and harmonic wavenumbers are r²SCAN's. A free energy adds the ideal gas and three modes for each atom that comes or goes, and no other change in the film's vibrations or edges. To see whether the glass itself had relaxed, each full shell's form was undone, with any missing O put back in the best of up to 25 holes. A form one hop away wasn't, and may include such a gain. It's the end of one of the lowest few hops, and others may end lower. In, Ga and Zn count as bonded to O within 2.65, 2.35 and 2.5 Å, and to H within 2.45, 2.2 and 2.25. A bond to O is broken or made if it passes that by 0.15 Å on both sides. Coordinates are in Å from the O, the vacant site, the H or the middle of two H.", "film's_making": "The film is modelled by 8 cubic, periodic and stoichiometric cells of 171 atoms, with no surface and no hydrogen of their own. A learned potential cooled each from a melt, at 10 K/ps from 1,900 to 700 K, at no pressure. r²SCAN relaxed the cells to zero pressure, though a cube keeps a shear stress of about 1 GPa, and aged them: it put a vacancy (neutral, and +2) or a proton at each O, or a hydride beside each metal atom, relaxed, undid that and relaxed again, and kept any form that was over 0.04 eV lower with no O–O or metal–metal bond. A wider search can still find lower ones. A sputtered or ALD film isn't made so, and its structure may differ.", "known_errors": "At 34 sites r²SCAN's search was repeated with twice the effort and another seed. Of their 60 forms, 49 kept their energy within 0.05 eV. Seven came out lower, by up to 0.4 eV (about 30% of r²SCAN's gap), and four higher, by up to 0.75. Forms in five compositions were relaxed again in cells eight times as large, in r²SCAN at the lower cutoff and with no new search. Some bare vacancies then gave their electrons to the band, and fell by 0.4 to 1.5 eV (30% of r²SCAN's gap or more), so the small cell can hold forms that a film wouldn't. They were all three neutral ones whose filled level lay within 0.3 eV of the conduction edge, three of 13 from there to 0.7, and seven of nine at +1 within 0.6, but none of 13 deeper forms. With electrons kept at the defect, 39 levels moved by 0.05 eV (root mean square; 4% of that gap), and 81 formation energies by 0.06, but 20 others, in which more than five atoms move over 0.5 Å, by 0.18 (15%). At the same structures, 16 r²SCAN levels differed in VASP by 0.04 eV, and 40 formation energies by 0.07 (root mean squares; 3 and 5% of the gap). From each method's conduction edge, 29 levels lay on average 0.57 eV higher in r²SCAN than in the RPA with G₀W₀'s edge, and 0.40 higher in HSE06 (19 and 14% of G₀W₀'s gap). DD-PBE0's and HISS's differed from the RPA's by 2 and 5% of it (root mean squares), though their gaps are 17% wider. Where the ionised vacancy barely stays at its site, how far it settles depends on the search. ", "lab_check": "We found no measured thermodynamic level or formation energy of this defect in an amorphous film, so those and their trends with composition are unchecked. In crystalline ZnO, each method makes the vacancy deep, with no stable +1 charge, as is observed. Its filled level's depth there was 32% (1.0 eV) less than its absorption peak's energy in HSE06, which misses our bar of 0.8 eV, and 9 to 11% less in DD-PBE0 and HISS. With no bar set, 53 neutral vacancies' filled levels in amorphous InGaZnO₄ were compared with the mean optical depths of states in two sorts of transistor, which were put down to vacancies only by comparison with DFT. On average HSE06's were 17 and 31% too shallow, DD-PBE0's 36 and 13% too deep, and HISS's within 15%. HSE06's gap of amorphous InGaZnO₄ is 21% under measured ones, and DD-PBE0's and HISS's are 8 to 9% over.", "cell": {"atoms": "In18 Ga36 Zn18 O99", "side_Å": 12.81, "film's_density_g/cm³": 5.66}, "site": "cell 7, site 97 (InGa2), an O that was chosen at random, apart from its cell's others", "that_O_in_the_perfect_film": {"its_metals_(and_how_many_O_each_has)": "Ga at 1.85 Å (5 O), Ga at 1.86 Å (4 O), In at 2.22 Å (7 O)", "Bader_charge_e": -1.33, "electron's_potential_energy_over_the_mean_at_O_eV": 0.44, "atoms_within_3.5_Å_xyz": "O 0.00 0.00 0.00; Ga 0.46 0.15 -1.78; Ga -0.17 1.37 1.25; In -0.08 -2.22 -0.03; O 0.75 -1.68 -1.97; O -2.48 -1.22 -0.02; O 2.10 -1.72 0.58; O 0.32 2.81 0.22; Zn 1.43 -0.92 2.33; Zn -2.01 -0.82 1.90; O -0.37 -1.94 2.16; O 2.48 0.57 -1.48; O 1.06 1.00 2.57; O -1.92 1.23 1.90; O -2.40 1.65 -0.74; O -1.46 -0.31 -2.61; Ga -2.79 0.00 -1.36; O 0.11 1.79 -2.63; Zn 2.05 2.40 -0.53"}, "cell's_gap_eV": {"r²SCAN": 1.63, "HSE06": 2.77, "DD-PBE0": 3.84, "HISS": 3.74, "HSE06, relaxed": 2.82}, "calculated_static_permittivity_in_the_correction": 12.2, "charges": [{"charge": "+2", "starting_structures": "29, of which 3 went to another place or bonding", "film's_change": {"furthest_move": "Ga by 1.17 Å", "move_over_0.5_Å": "2 Ga and 1 O", "bonds_broken": "1 In–O and 1 Ga–O", "bonds_made": "1 In–O, 3 Ga–O and 1 Zn–O"}, "atoms_within_3.5_Å_xyz": "In -0.20 -2.38 0.02; Ga 0.38 0.06 -2.41; O 0.39 -1.70 -1.84; O -2.30 -1.22 -0.07; O 1.98 -1.68 0.55; O 0.32 2.66 0.27; Zn 1.37 -0.76 2.25; Zn -1.95 -0.66 1.90; O -0.38 -1.83 2.11; O 2.37 0.46 -1.62; O -2.37 1.63 -0.63; Zn 2.00 2.19 -0.52; O 0.97 1.10 2.66; Ga -0.27 2.31 1.97; O -1.92 1.29 1.99; Ga -2.87 0.04 -1.33; O -1.66 -0.07 -2.70; O 0.14 1.86 -2.64; In -0.97 3.06 -1.27", "formation_energy_eV": {"r²SCAN": 3.14, "HSE06": 3.32, "DD-PBE0": 4.28, "HISS": 4.5, "HSE06, relaxed": 3.37}, "of_which_the_images'_correction_in_r²SCAN_eV": 0.38, "a_lower_form_one_hop_away": {"hop": "the vacancy moves", "barrier_in_r²SCAN_eV": 0.72, "formation_energy_eV": {"r²SCAN": 2.77, "HSE06": 3.02, "DD-PBE0": 3.97, "HISS": 4.1, "HSE06, relaxed": 3.07}}}, {"charge": "+1", "starting_structures": "5, of which 5 gave electrons to the conduction band", "no_form": "r²SCAN found none here, and the hybrids weren't tried."}, {"charge": "0", "starting_structures": "43, of which 9 gave electrons to the conduction band", "trapped_electrons": {"of_the_highest_filled_level": "Ga with 4 O has 21% (and gains 0.67 e), Ga with 3 O has 17% (and gains 0.53 e)", "closest_of_those_metals": "Ga–Ga at 2.70 Å, against 3.33 in the perfect film"}, "film's_change": {"furthest_move": "Ga by 0.34 Å"}, "atoms_within_3.5_Å_xyz": "Ga 0.42 0.23 -1.45; Ga -0.11 1.22 1.01; In -0.13 -2.32 -0.07; O 0.70 -1.60 -1.88; O -2.33 -1.25 -0.07; O 2.06 -1.71 0.56; O -1.85 1.15 1.78; O 1.06 0.99 2.46; O -0.36 -1.94 2.07; Zn 1.44 -0.93 2.33; Zn -2.00 -0.83 1.92; O 0.31 2.87 0.23; O 2.51 0.60 -1.41; O -2.39 1.64 -0.78; O -1.49 -0.32 -2.62; O 0.11 1.78 -2.57; Ga -2.81 -0.01 -1.38; Zn 2.04 2.49 -0.54", "trapped_electrons'_Kohn–Sham_level_eV": {"r²SCAN": -0.91, "HSE06": -1.54, "DD-PBE0": -2.48, "HISS": -2.14, "HSE06, relaxed": -1.55}, "formation_energy_eV": {"r²SCAN": 4.24, "HSE06": 4.03, "DD-PBE0": 4.12, "HISS": 4.52, "HSE06, relaxed": 4.03}}], "level_(+2/0)_from_the_conduction_edge_eV": {"r²SCAN": 0.55, "HSE06": 0.35, "DD-PBE0": -0.08, "HISS": 0.01, "HSE06, relaxed": 0.33}, "that_level_with_the_lower_forms_one_hop_away_eV": {"r²SCAN": 0.73, "HSE06": 0.5, "DD-PBE0": 0.07, "HISS": 0.21, "HSE06, relaxed": 0.48}, "stable_charge_at_the_conduction_edge,_before_any_hop": {"r²SCAN": "+2", "HSE06": "+2", "DD-PBE0": "0", "HISS": "+2", "HSE06, relaxed": "+2"}, "those_methods_agree_on_it": false, "notes": ["In DD-PBE0, the other charge is the stable one after that hop."], "note_on_the_runs": "A run of rough relaxations has up to four, with the time of all and the steps of the longest.", "run_times": ["rough r²SCAN relaxations of a search, in our DFT code, 31 runs (170 to 171 atoms): 40 to 596 s each on 8 vCPUs (AMD EPYC).", "relaxations with a learned potential, and not DFT, 2 runs (170 atoms): 3 to 6 s each on one shared H100.", "r²SCAN relaxation and single point, in our DFT code, 2 runs (170 atoms): 192 to 237 s each on 8 vCPUs (AMD EPYC).", "single points in HSE06, DD-PBE0, HISS, with the search for lower states, in our DFT code, 3 runs (170 to 171 atoms): 42 to 53 s each on one H200.", "HSE06 relaxation and single point, in our DFT code, 3 runs (170 to 171 atoms): 22 to 31 s each on one H200.", "rough r²SCAN relaxations of a search, in our DFT code, 2 runs (170 atoms): 363 to 382 s each on 4 vCPUs (AMD EPYC, Intel Xeon).", "the molecule O₂ in each method, in our DFT code (2 atoms): 88 s on one H200.", "r²SCAN force constants by finite differences, in our DFT code (171 atoms): 220 s on 8 vCPUs (AMD EPYC).", "r²SCAN relaxation and single point, in our DFT code (171 atoms): 12 s on one H200.", "single points in r²SCAN, HSE06, DD-PBE0, HISS, with the search for lower states, in our DFT code (171 atoms): 122 s on one H200.", "single points in HSE06, with the search for lower states, in our DFT code (171 atoms): 40 s on one H200."]}